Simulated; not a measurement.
{"formula": "La2Ni4InGe3", "space_group": "P-4m2", "property": "relaxed structure and formation energy", "method": {"name": "r²SCAN", "program": "dft", "known_error": "On alloys and other crystals with few anions or none in our tests, it missed measured formation enthalpies by 0.05 eV per atom and volumes by 1.5% on average. Its competing phases and elements may have used any of our builds. Put on one zero, their energies agreed within 0.13 meV per atom in nine of ten, but about one magnetic run in fifty ended in another state."}, "notes": ["A learned potential took the relaxation's first steps, and DFT finished it. No distortion of lower symmetry was looked for, except any that an order of spins or orbitals brings, so the crystal may be unstable against one.", "The hull is built from a list of measured and predicted phases of these elements, in the same method. Most of those were relaxed by a learned potential and then loosely by DFT, which in a few left the potential's cell as it was.", "In our tests the cohesive energies of 22 transition metals missed by 0.4 eV per atom on average, and a compound carries its elements' errors in proportion.", "The states at the Fermi level are averaged over about 0.1 eV.", "A label such as Ni1 counts that element's sites, in the structure's order.", "Our list of phases has no other structure of this formula, so none was compared."], "structure": {"cell": {"a": 4.237, "c": 9.935}, "sites": [["La", "2g", 0, 0.5, 0.238], ["Ni", "1a", 0, 0, 0], ["Ni", "1b", 0.5, 0.5, 0], ["Ni", "2g", 0, 0.5, 0.6414], ["In", "1c", 0.5, 0.5, 0.5], ["Ge", "1d", 0, 0, 0.5], ["Ge", "2g", 0, 0.5, 0.8812]], "relaxed_in": "r²SCAN", "before_relaxation": {"source": "a calculated one from the Alexandria database", "space_group": "P-4m2", "cell": {"a": 4.252, "c": 10.051}, "sites": [["La", "2g", 0, 0.5, 0.2379], ["Ni", "1a", 0, 0, 0], ["Ni", "1b", 0.5, 0.5, 0], ["Ni", "2g", 0, 0.5, 0.6433], ["In", "1c", 0.5, 0.5, 0.5], ["Ge", "1d", 0, 0, 0.5], ["Ge", "2g", 0, 0.5, 0.8808]]}}, "values": {"formation_energy_eV_per_atom": -0.625, "energy_above_hull_meV_per_atom": 13, "cohesive_energy_eV_per_atom": 4.68, "band_gap_eV": 0.0, "states_at_fermi_level_per_eV_per_atom": 0.68, "unenhanced_sommerfeld_coefficient_mJ_per_K2_per_mol_of_atoms": 1.6, "density_g_per_cm3": 7.87, "volume_Å3_per_atom": 17.83, "magnetic_order": "none", "dimensions_of_bonding": 3, "is_polar": false, "nearest_neighbours_Å": {"Ni–Ge": 2.38, "Ni–In": 2.54, "La–Ni": 3.17}, "neighbours": {"La": "8 Ni (4 at 3.17 and 4 at 3.23 Å), 6 Ge (4 at 3.22 and 2 at 3.36 Å) and 2 In at 3.36 Å [1 more Ge at 3.54 Å]", "Ni1 and Ni2": "4 Ge at 2.42 Å, 4 Ni at 3.00 Å and 4 La at 3.17 Å", "Ni3": "3 Ge (1 at 2.38 and 2 at 2.54 Å), 2 In at 2.54 Å and 4 La at 3.23 Å", "In": "4 Ni at 2.54 Å, 4 Ge at 3.00 Å and 4 La at 3.36 Å [distorted cuboctahedron]", "Ge1": "4 Ni at 2.54 Å, 4 In at 3.00 Å and 4 La at 3.36 Å [distorted cuboctahedron]", "Ge2": "5 Ni (1 at 2.38 and 4 at 2.42 Å) and 4 La at 3.22 Å [1 more La at 3.54 Å]"}, "shortest_distances_of_other_pairs_Å": {"Ge–Ge": 3.81}, "lowest_mixture_of_other_formulas": [{"formula": "LaNi2Ge2", "space_group": "I4/mmm", "share_of_atoms": 0.75, "formation_energy_eV_per_atom": -0.701, "structure_is_from": "the Materials Project"}, {"formula": "LaNi2In2", "space_group": "C2/m", "share_of_atoms": 0.25, "formation_energy_eV_per_atom": -0.449, "structure_is_from": "Alexandria"}], "energy_above_that_mixture_meV_per_atom": 13}, "notes_on_the_results": {"notes": ["The formation energy is relative to double hcp La, ferromagnetic fcc Ni, tetragonal In and diamond Ge.", "No lower state came from starting with parallel or opposed spins. The first, coarse run had moments, which died in the relaxation."]}, "run_times": {"relaxation_and_ground_state": ["The learned potential PET-OMat, first guess at the structure, which DFT may not use (10 atoms): 10 s on 4 vCPUs (AMD EPYC).", "r²SCAN single point, 9 runs (10 atoms): from 11 s (216 k-points, light settings) to 26 s (486 k-points) on 4 vCPUs (AMD EPYC), summing to 3.0 min.", "r²SCAN single point, 3 runs (20 atoms, spin-polarised, light settings): from 27 s (98 k-points) to 54 s (128 k-points) on 16 vCPUs (AMD EPYC), summing to 1.9 min.", "r²SCAN relaxation, 2 runs (10 atoms, 256 k-points, spin-polarised, 4 steps): 19 to 25 s each on 16 vCPUs (AMD EPYC).", "r²SCAN single point with band energies (10 atoms, 256 k-points, bands at 126 k-points): 8 s on 16 vCPUs (AMD EPYC).", "Together these used 56 vCPU-minutes."]}}